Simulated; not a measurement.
{"formula": "Mg2SnSiP4", "space_group": "I-4", "property": "point defect", "of": {"defect": "Al on Sn's site"}, "method": {"name": "r²SCAN supercell at one k-point, searched from several starting structures in PBEsol, corrected for its size, and set against HSE06's band edges", "program": "VASP 6.6.1, with our DFT code for the band edges and the permittivity, and pydefect 0.10.1 for the correction", "known_error": "Twenty-four acceptors' levels were 0.26 eV from measured ones on average, and mostly too deep, and localised holes were up to 0.8 eV too deep; formation energies were 0.5 eV off for Schottky and Frenkel pairs, nearly all in halides, and a like calculation of neutral oxygen vacancies was 0.8 eV off."}, "notes": ["Charges from +3 to −1 were calculated, in a supercell of 48 atoms whose images lie 10.7 Å apart. There, at one mean-value k-point, away from Γ, VASP relaxed 13 defect structures with PBEsol, and then, with r²SCAN, the best at each charge that the defect held. A relaxation stops, often at its first step in the second functional, once it is predicted to gain under 4 meV more in the first or 8 meV in the second, and that gain is counted. One that runs out of steps may have up to 50 meV left. The size correction (after Kumagai and Oba) uses a static permittivity of 10.3 to 10.9 by axis.", "Only the nearest neighbours are listed, so longer bonds may be left out.", "The remaining notes are on the crystal's structure and ground state.", "The gap in r²SCAN is typically 20 to 30% too narrow, by our tests."], "caution": "Some of these results are doubtful; see the notes after them.", "values": {"host_band_gap_eV": 2.34, "stable_charges": [0, -1], "further_charges_may_be_stable": true, "transition_levels": [{"charges": "0/-1", "above_valence_band_eV": 0.28, "below_conduction_band_eV": 2.06}], "formation_energy_with_fermi_level_at_valence_band_top_eV": {"+1": 1.66, "0": 1.43, "-1": 1.7}, "formation_energy_with_fermi_level_in_mid_gap_eV": 0.53, "growth_for_these_energies": {"favours_the_defect": "most", "chemical_potentials_from_elements_at_0_K_eV": {"Al": -1.3, "Sn": -0.04}, "in_equilibrium_with": ["solid MgSiP₂ from the Materials Project", "solid AlP from the Materials Project", "solid Mg₃P₂ from the Materials Project", "solid MgP₄ from the Materials Project"]}, "unpaired_electrons": {"0": 1, "-1": 0}}, "structure": {"cell": {"a": 5.8, "c": 10.888}, "sites": [["Mg", "2a", 0, 0, 0], ["Mg", "2c", 0, 0.5, 0.25], ["Sn", "2b", 0, 0, 0.5], ["Si", "2d", 0, 0.5, 0.75], ["P", "8g", 0.2287, 0.273, 0.8661]], "relaxed_in": "r²SCAN", "starting_structure": "a calculated one from the Open Quantum Materials Database"}, "ground_state": {"method": "r²SCAN", "program": "our DFT code", "energy_above_hull_meV_per_atom": 4, "magnetic_order": "none"}, "notes_on_the_results": {"notes": ["Aligned by the mean electrostatic potential, HSE06's valence-band top lies 0.29 eV below r²SCAN's, and its conduction-band bottom 0.08 eV above r²SCAN's, whose gap is 1.97 eV with the supercell's settings. These values leave out spin–orbit coupling, which hardly changes the ground state's gap. Unless it is said below, a deep level stays put while those edges move, so its depth changes by that edge's shift.", "At the level (0/−1) the hole is localised on a single P (one with 1 Al, 2 Mg and 1 Si neighbours), though it is at the point of spreading. Its energy is taken from the orbital that it empties, in the distorted cell with that orbital filled, since r²SCAN would spread it out, and moves with the valence-band top from r²SCAN to HSE06. In our tests holes that spread this far over their neighbours came out 0.2 to 0.3 eV too deep in a cell of the usual size. So this acceptor may really be shallow. It isn't known whether the defect can turn positive, since no starting structure put a second hole into the first one's distortion.", "At a charge of −1, it has 4 P at 2.37 Å, where Sn had 4 P at 2.52 Å. At a charge of 0 the defect has the localised hole. 40% of its orbital is on one P, with 11% on another P nearby. The first P's bond to Si, of 2.24 Å, lengthens by 0.05 Å, its bond to Al, of 2.37 Å, lengthens by 0.07 Å, and its 2 bonds to Mg, of 2.52 to 2.56 Å, lengthen by between 0.09 and 0.25 Å.", "At a charge of +1 it or the atoms near it can rearrange, but the best such structure that was found misses being stable by 0.23 eV where it comes nearest: it has 4 P at 2.35 to 2.44 Å, where Sn had 4 P at 2.52 Å, and one P atom has moved 0.9 Å towards the defect's site.", "These energies put the crystal 4 meV per atom above its competing phases of other formulas, which is within the functional's error, so it is taken as level with them, which narrows the chemical potentials' range or fixes them.", "The following capture's numbers are only for information, and aren't settled, since the carrier is loosely trapped, and in GaN such a one's emission came out 0.8 eV too low. At a charge of 0 the defect can capture an electron from the conduction-band bottom, which frees 2.06 eV. The atoms then move, by 1.5 amu^½ Å in mass-weighted distance, and give 0.36 eV to phonons, so the emission peaks at 1.70 eV. Of that relaxation, 0.07 eV is the correction for the cell's size, mostly for the ions' polarisation beyond it. The motion and its forces are only those within the cell. By the forces that set off that motion, the phonons' mean energy is 38 meV, and so the Huang–Rhys factor is 9.5. That makes the band 0.28 eV wide at half its height in the cold, and 0.35 eV at 300 K. The two states' parabolas cross 2.0 eV up, which is the classical barrier to capture without light. Any error in HSE06's gap passes into these energies.", "With the Fermi level less than 0.64 eV below the conduction-band bottom its energy is below zero, so it would form until it had pushed the Fermi level back."]}, "run_times": {"this_property": ["Our DFT code, r²SCAN single point (8 atoms, 4×4×4 k-mesh): 6 s on 4 vCPUs (AMD EPYC).", "Our DFT code, HSE06 single point with band energies (8 atoms, 4×4×4 k-mesh, bands at 2 k-points): 41 s on 16 vCPUs (AMD EPYC).", "Our DFT code, r²SCAN single point with band energies (8 atoms, 5×5×5 k-mesh, bands at 4 k-points): 9 s on 4 vCPUs (AMD EPYC).", "Our DFT code, r²SCAN DFPT Γ-point phonons, permittivity and Born charges with their ground state (8 atoms, 75 k-points, further k-points of its own for the field's response): 23 s on 16 vCPUs (AMD EPYC).", "pydefect, finite-size charge corrections, 17 runs: 2 to 3 s each on 4 vCPUs (AMD EPYC), summing to 40 s.", "Its runs, timed or not, include those on the perfect crystal, and any on an element, but not those behind its hull of competing phases."]}}